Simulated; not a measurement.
{"formula": "V4(P4O13)(PO4)(P2O7)", "space_group": "P-1", "property": "relaxed structure and formation energy", "method": {"name": "r²SCAN+U (U = 1 eV on V)", "program": "dft", "known_error": "On oxides and halides with a U in our tests, it missed measured formation enthalpies by 0.03 eV per atom and volumes by 1% on average. Its competing phases and elements may have used any of our builds. Put on one zero, their energies agreed within 0.13 meV per atom in nine of ten, but about one magnetic run in fifty ended in another state."}, "notes": ["A learned potential took the relaxation's first steps, and DFT finished it. No distortion of lower symmetry was looked for, except any that an order of spins or orbitals brings, so the crystal may be unstable against one.", "The hull is built from a list of measured and predicted phases of these elements, in the same method. Most of those were relaxed by a learned potential and then loosely by DFT, which in a few left the potential's cell as it was.", "The energies of the metals with a U, and of O₂, F₂ and Cl₂, each have a shift that is fitted to measured formation enthalpies.", "A label such as V1 counts that element's sites, in the structure's order.", "The formation energy is relative to V's fitted energy, black P (measured enthalpies usually start from red P or else from white P, which lies higher) and O₂'s fitted energy.", "Our list of phases has no other structure of this formula, so none was compared.", "The relaxed crystal is itself among the listed phases, one from the Materials Project.", "In our tests on oxides, the gap in r²SCAN with a U missed measured ones by 0.5 eV on average, and was about as often too wide as too narrow.", "r²SCAN+U can choose the wrong magnetic order, or give one to a crystal that really has none."], "caution": "Some of these results are doubtful; see the notes after them.", "values": {"formation_energy_eV_per_atom": -2.495, "energy_above_hull_meV_per_atom": 8, "band_gap_eV": 0.29, "gap_is_direct": true, "least_direct_gap_eV": 0.29, "density_g_per_cm3": 3.04, "volume_Å3_per_atom": 12.55, "magnetic_order": "ferromagnetic", "kind_of_order_is_decided_in_this_method": false, "net_moment_μB_per_formula_unit": 7.0, "dimensions_of_bonding": 3, "is_polar": false, "nearest_neighbours_Å": {"P–O": 1.47, "V–O": 1.85}, "neighbours": {"V1": "6 O at 1.85 to 2.07 Å [VO₆ octahedron, uneven bonds, angles 81 to 94°]", "V2, V3 and V4": "6 O at 1.87 to 2.18 Å [VO₆ octahedron, uneven bonds, angles 77 to 109°]", "P1, P2, P3, P4, P5, P6 and P7": "4 O at 1.47 to 1.64 Å", "O1, O3, O4, O5, O7, O8, O9, O10, O13, O14, O16, O17, O18, O22, O23 and O24": "1 P at 1.47 to 1.55 Å and 1 V at 1.85 to 2.05 Å (P–O–V 132 to 174°)", "O2, O6, O20 and O21": "1 P at 1.53 to 1.58 Å and 2 V at 1.98 to 2.18 Å", "O11, O12, O15 and O19": "2 P at 1.58 to 1.64 Å (131 to 134° apart)"}, "shortest_distances_of_other_pairs_Å": {"V–V": 3.21}, "lowest_mixture_of_other_formulas": [{"formula": "VP3O9", "space_group": "Cc", "share_of_atoms": 0.371, "formation_energy_eV_per_atom": -2.471, "structure_is_from": "the Materials Project"}, {"formula": "VPO4", "space_group": "Cmcm", "share_of_atoms": 0.343, "formation_energy_eV_per_atom": -2.574, "structure_is_from": "the Materials Project"}, {"formula": "VP2O7", "space_group": "P-1", "share_of_atoms": 0.286, "formation_energy_eV_per_atom": -2.462, "structure_is_from": "Alexandria"}], "energy_above_that_mixture_meV_per_atom": 8}, "structure": {"cell": {"a": 10.077, "b": 10.265, "c": 10.692, "alpha": 109.04, "beta": 111.67, "gamma": 104.75}, "sites": [["V", "2i", 0, 0.3942, 0.2416], ["V", "2i", 0.0135, 0.1608, 0.3872], ["V", "2i", 0.4869, 0.3303, 0.9123], ["V", "2i", 0.4972, 0.1101, 0.4227], ["P", "2i", 0.2295, 0.6746, 0.6126], ["P", "2i", 0.2389, 0.4678, 0.7432], ["P", "2i", 0.2485, 0.1113, 0.9762], ["P", "2i", 0.2528, 0.0432, 0.5534], ["P", "2i", 0.2732, 0.2808, 0.2709], ["P", "2i", 0.3045, 0.5602, 0.2405], ["P", "2i", 0.3101, 0.8803, 0.0627], ["O", "2i", 0.1056, 0.0026, 0.827], ["O", "2i", 0.1145, 0.7107, 0.6686], ["O", "2i", 0.1254, 0.4857, 0.1735], ["O", "2i", 0.1309, 0.5086, 0.8029], ["O", "2i", 0.1324, 0.778, 0.9451], ["O", "2i", 0.138, 0.2853, 0.3033], ["O", "2i", 0.1344, 0.5552, 0.4454], ["O", "2i", 0.138, 0.9167, 0.5554], ["O", "2i", 0.1521, 0.3227, 0.5996], ["O", "2i", 0.1614, 0.0759, 0.4263], ["O", "2i", 0.1873, 0.1624, 0.0953], ["O", "2i", 0.3126, 0.6004, 0.7084], ["O", "2i", 0.3362, 0.9387, 0.2228], ["O", "2i", 0.3479, 0.1842, 0.7081], ["O", "2i", 0.3504, 0.0268, 0.0331], ["O", "2i", 0.3474, 0.5682, 0.1229], ["O", "2i", 0.3517, 0.2543, 0.9906], ["O", "2i", 0.361, 0.8138, 0.6523], ["O", "2i", 0.365, 0.4421, 0.2914], ["O", "2i", 0.3753, 0.998, 0.5129], ["O", "2i", 0.3819, 0.4794, 0.8725], ["O", "2i", 0.3813, 0.7086, 0.3814], ["O", "2i", 0.3863, 0.2398, 0.3651], ["O", "2i", 0.4109, 0.8046, 0.032]], "relaxed_in": "r²SCAN+U (U = 1 eV on V)", "before_relaxation": {"source": "a calculated one from the Materials Project", "space_group": "P-1", "cell": {"a": 10.21, "b": 10.426, "c": 10.837, "alpha": 109.12, "beta": 111.59, "gamma": 104.77}, "sites": [["V", "2i", 0.0008, 0.395, 0.243], ["V", "2i", 0.0124, 0.1602, 0.3868], ["V", "2i", 0.4864, 0.3294, 0.9108], ["V", "2i", 0.4961, 0.1109, 0.4223], ["P", "2i", 0.2302, 0.6734, 0.6135], ["P", "2i", 0.2386, 0.467, 0.742], ["P", "2i", 0.2494, 0.1096, 0.9768], ["P", "2i", 0.2517, 0.0418, 0.5527], ["P", "2i", 0.2726, 0.2803, 0.2704], ["P", "2i", 0.3047, 0.5591, 0.2412], ["P", "2i", 0.3081, 0.8788, 0.0635], ["O", "2i", 0.1066, 0.0033, 0.8285], ["O", "2i", 0.1152, 0.7095, 0.6685], ["O", "2i", 0.126, 0.4858, 0.1736], ["O", "2i", 0.1279, 0.5046, 0.7986], ["O", "2i", 0.1316, 0.7753, 0.9451], ["O", "2i", 0.1361, 0.2836, 0.3005], ["O", "2i", 0.1361, 0.5539, 0.4472], ["O", "2i", 0.1401, 0.9144, 0.5554], ["O", "2i", 0.1558, 0.3241, 0.5985], ["O", "2i", 0.1588, 0.0718, 0.4256], ["O", "2i", 0.1891, 0.1624, 0.0957], ["O", "2i", 0.3128, 0.601, 0.7101], ["O", "2i", 0.3323, 0.9375, 0.2219], ["O", "2i", 0.3438, 0.1824, 0.7062], ["O", "2i", 0.348, 0.0231, 0.0322], ["O", "2i", 0.3489, 0.565, 0.1246], ["O", "2i", 0.3547, 0.2504, 0.9918], ["O", "2i", 0.361, 0.8109, 0.6521], ["O", "2i", 0.3637, 0.4411, 0.2921], ["O", "2i", 0.3751, 0.9988, 0.5134], ["O", "2i", 0.3799, 0.4794, 0.8722], ["O", "2i", 0.3805, 0.7062, 0.3807], ["O", "2i", 0.3837, 0.2405, 0.3662], ["O", "2i", 0.4091, 0.8041, 0.0345]]}}, "notes_on_the_results": {"notes": ["The lowest orders that were compared lie within 1 meV per magnetic atom of each other, so in this method the crystal would order only below about 10 K, if at all, unless other pairs of spins couple more strongly.", "Through its 6 O, each V shares an edge with 1 V, and corners with 6 P. Through its 4 O, each P shares corners with 2 to 5 V and 0 to 2 P (P–O–P 131 to 134°).", "The magnetic order is undecided, since the lowest states are too close to rank with confidence.", "Occupations of the d shells' natural orbitals, out of 1 for each spin, with U = 1 eV on V: V1, majority 0.99, 0.32, 0.31, 0.26, 0.25 and minority 0.27, 0.26, 0.17, 0.16, 0.10; V2, majority 0.98, 0.97, 0.22, 0.20, 0.15 and minority 0.20, 0.18, 0.10, 0.07 × 2; V3, majority 0.98 × 2, 0.24, 0.18, 0.15 and minority 0.20, 0.17, 0.10, 0.07, 0.06; V4, majority 0.99, 0.95, 0.24, 0.19, 0.15 and minority 0.20, 0.18, 0.10, 0.07, 0.06.", "The electrons with a U may settle in several states, and this is the lowest that a search found in this cell.", "The band gap is direct, at the zone-boundary point k = (0.5, −0.5, 0). Both edges of the gap belong to the majority spin. Here k is in the reciprocal axes of the conventional cell."]}, "run_times": {"relaxation_and_ground_state": ["The learned potential PET-OMat, first guess at the structure, which DFT may not use (70 atoms): 26 s on 4 vCPUs (Intel Xeon).", "r²SCAN+U single point, 66 runs: from 25 s (70 atoms, 8 k-points, spin-polarised, light settings) to 3.3 min (70 atoms, 48 k-points, spin-polarised) on 16 vCPUs, summing to 99 min.", "r²SCAN+U search for the lowest filling of the orbitals, 2 runs (70 atoms, 8 k-points, spin-polarised, light settings): 56 s to 6.3 min each on 16 vCPUs.", "r²SCAN+U relaxation, 3 runs (70 atoms, 3×3×3 k-mesh, spin-polarised): from 2.2 min (7 steps) to 4.1 min (6 steps) on 16 vCPUs (Intel Xeon), summing to 10 min.", "r²SCAN+U single point with band energies, 2 runs (70 atoms, 48 k-points, spin-polarised): 98 s (bands at 22 k-points) and 4.5 min (bands at 127 k-points) on 16 vCPUs (AMD EPYC).", "Together these used 33 vCPU-hours."]}}